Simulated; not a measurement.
{"what": "Modifying a surface, as before an etch: added HCl, on hydroxylated monoclinic ZrO₂(001), with 7.5 bridging OH per nm²", "coverage": "8 HCl molecules in the cell, which is 7.5 per nm², or 2 for each (1×1) cell of the unreconstructed face", "series": "The coverage changes, through 1, 2, 4, 6 and 8 in the cell.", "method": "Plane-wave PAW DFT in our DFT code, with a smooth cutoff centred on 570 eV, a Γ-centred 2×2 mesh, a dipole correction, and Gaussian smearing of 0.02 eV, extrapolated to zero. Slabs and gases were relaxed in r²SCAN+rVV10. RPBE, rev-vdW-DF2 and HSE06 are single points on the r²SCAN+rVV10 structures and lattice, and of those only rev-vdW-DF2 has dispersion. The cell keeps the untreated lattice, so a modified layer can be strained. Energies have no zero-point, thermal or spin–orbit terms, and none is a barrier. Each slab's energy had a search for lower electronic states, spin-polarised ones included (a lighter one in HSE06). Each gas is the lowest of a few shapes, in each functional's own lowest spin, which needn't be the measured ground state.", "starting_surface": "Zr₃₂H₁₆O₇₂, over 107.3 Å². The slab was cut from the bulk crystal, with 4 trilayers, of which the lowest is held. Water was split on it, at places that were sought with the learned potential PET-MAD and ranked in r²SCAN+rVV10. Its back has the same ending, which is held too.", "search": "Basin hopping with short anneals, on the learned potentials PET-MAD-XS and PET-MAD-S (1.6), which have no spin, tried 17,722 structures, with the added atoms on the surface, in its bonds and beneath it. From the lowest, 200 more were tried on another learned potential. The lowest structures on like materials and with other added elements were also tried here, first on a learned potential. The surface's own atoms could move, but none was added or lost. A structure didn't count if a molecule had come off (but for a hydride that hydrogen bonds hold), if two like added atoms had bonded, if one lay among the held atoms, or if it stood over 6 Å above the starting top. DFT calculated 20 of them and relaxed 9, with PET-MAD-S choosing the optimiser's steps. The lowest in this cell needn't be the real surface's form, nor one that it can reach.", "known_errors": "This surface's values haven't been checked against measurements. On elemental metals, r²SCAN+rVV10 overbound 14 measured adatoms by a mean 12% of their bonds (0.41 eV), and RPBE erred by 5%. Against nine measured enthalpies of reactions among main-group gases, the bare electronic energies were off by a mean 2% (0.16 eV) in r²SCAN+rVV10, 8% in RPBE, 5% in rev-vdW-DF2 and 2% in HSE06. Against four of tungsten's fluorides, which also lack spin–orbit coupling, r²SCAN+rVV10 overbound by a mean 7% (0.9 eV). Removal energies haven't been checked against measurements, and aren't etch rates. They can jump by several eV between coverages, with how well the hole heals. Of about 1,600 whose remaining atoms another calculation also reached, a fifth were over 10% lower with the rest in its lowest known form. RPBE's removal energies can be far below the others'. In one test each on Si, TiN and HfO₂, relaxing the slabs in RPBE at its own volume raised them by 1, 5 and 19% (up to 0.65 eV), which closed under a fifth of that difference. A second search, twice as hard and from another seed, ended over 0.05 eV a cell above or below the first in 3 of 78 plain overlayers, and in 33 of 76 rebuilt layers. Those 33 differed by a median 3% of the mean reaction energy (0.04 eV), and four by over 10%. On the same structures and one k-point, VASP differed from our DFT code by a mean 0.7% in both 173 reaction energies (0.01 eV) and 100 removal energies (0.03 eV). Lower structures can still have been missed. A rebuilt layer's shift of levels depends on the structure that its search ended in, which all the methods share. In 76 such layers a second search moved it by a mean 22% (0.24 eV) in r²SCAN+rVV10, and by up to 2 eV, with a change of sign. It moved 78 plain overlayers' shifts by a mean 4%, and seven of those by 0.05 to 0.5 eV.", "lowest_structure_in_r²SCAN+rVV10": "Back bonds broken in the cell: 4 (4 of them to the starting surface's bridging OH, NHₓ or F). Added atoms that lie beneath a neighbour, other than H on N, O or a halogen: 0. Still whole: 0 of the 8 HCl. Formed, and still on the surface: 2 H₃O⁺.", "reaction_energies_eV (negative is downhill)": [{"reaction": "HCl(g) → HCl(surface, split or whole)", "mean_from_the_starting_surface": {"r²SCAN+rVV10": -1.04, "RPBE": -0.3, "rev-vdW-DF2": -0.89, "HSE06": -0.74}, "methods_on_its_sign": "they agree", "mean_from_6_to_8_in_the_cell": {"r²SCAN+rVV10": -0.54, "RPBE": 0.23, "rev-vdW-DF2": -0.43, "HSE06": -0.25}}], "taking_off_an_atom": {"about": "The energy to take one atom of the surface into the gas, alone or with ligands from within 5 Å. PET-MAD-S ranked up to 12 unlike atoms that have enough within that reach, mostly with only their own and the nearest others, and DFT relaxed what the easiest of those left behind. That had no further search, so each value is an upper bound on its reaction's energy in this cell. A lone atom was taken from a modified site. Bonds and moves are net changes, since a like atom can drop into the hole. Only these products were tried.", "from_this_surface": [{"leaves_as": "ZrCl₄(g)", "its_unpaired_electrons_in_r²SCAN+rVV10": 0, "energy_eV": {"r²SCAN+rVV10": 3.2, "RPBE": -0.45, "rev-vdW-DF2": 2.6, "HSE06": 1.6}, "methods_on_the_sign": "they disagree, though the two with dispersion agree", "bonds_cut": {"Zr–Cl": 2, "Zr–O": 5}, "net_bonds_gained_by_the_rest": {"Zr–O": 1, "Zr–Cl": -1}, "its_ligands": "It had 2 of its 4 ligands, and took 2 from other atoms.", "atoms_tried": 3, "largest_move_of_the_rest_Å": 5.18}, {"leaves_as": "H₂O(g)", "its_unpaired_electrons_in_r²SCAN+rVV10": 0, "energy_eV": {"r²SCAN+rVV10": 1.33, "RPBE": 0.76, "rev-vdW-DF2": 1.22, "HSE06": 1.13}, "methods_on_the_sign": "they agree", "bonds_cut": {"O–H": 1}, "net_bonds_gained_by_the_rest": {"Cl–H": 2}, "its_ligands": "It had 2 of its 2 ligands already.", "atoms_tried": 4, "largest_move_of_the_rest_Å": 1.44}]}, "the_modified_layer": {"about": "All in r²SCAN+rVV10, as means over each group. For the surface's own atoms, two numbers are the values before and after the modification. Bonds are judged by distance. A back bond joins two of the starting surface's atoms, other than H and terminal groups, and counts as broken once it's 25% longer or another atom has gone into it. ICOHP (more negative for a stronger covalent bond, and not a bond energy) and the bond order ICOBI come from our DFT code's own, still provisional projection, and compare only between bonds of the same elements. Bader's charges are left out where their basins are in doubt. Löwdin's depend on the projection, and show only trends.", "added_atoms": [{"atoms": "4 Cl, bonded to 1 Zr", "height_over_those_Å": 2.31, "Bader_charge_e": -0.69, "Löwdin_charge_e": -0.43, "Cl–Zr": {"length_Å": 2.569, "range_Å": [2.53, 2.61], "ICOHP_eV": -3.46, "ICOBI": 0.57}}, {"atoms": "2 Cl, bonded to 2 Zr", "height_over_those_Å": 1.92, "Bader_charge_e": -0.68, "Löwdin_charge_e": -0.35, "Cl–Zr": {"length_Å": 2.664, "range_Å": [2.57, 2.75], "ICOHP_eV": -2.71, "ICOBI": 0.43}}, {"atoms": "2 Cl, held by hydrogen bonds alone", "Bader_charge_e": -0.71, "Löwdin_charge_e": -0.51}, {"atoms": "8 H, bonded to 1 O", "height_over_those_Å": 0.21, "Bader_charge_e": 0.64, "Löwdin_charge_e": 0.39, "H–O": {"length_Å": 0.996, "range_Å": [0.97, 1.02], "ICOHP_eV": -8.56, "ICOBI": 0.68}}], "lowest_and_highest_added_atom_over_the_starting_top_Å": [-0.08, 2.5], "mean_distance_to_the_nearest_like_added_atom_Å": {"Cl": 3.52, "H": 2.6}, "the_surface's_atoms": [{"atoms": "4 O, bonded to 1 H of the added atoms", "rise_Å": -0.07, "Bader_charge_e": [-1.25, -1.3], "change_of_Löwdin_charge_e": 0.02, "back_bonds_an_atom": {"before": 2.0, "kept": 2.0}, "kept_back_bonds": {"to": "Zr", "length_Å": [1.991, 2.11], "ICOHP_eV": [-6.25, -4.29], "ICOBI": [0.896, 0.535]}}, {"atoms": "2 lifted O, bonded to 2 H of the added atoms", "rise_Å": 3.17, "Bader_charge_e": [-1.28, -1.21], "change_of_Löwdin_charge_e": 0.23, "back_bonds_an_atom": {"before": 2.0, "kept": 0.0, "broken": 2.0}}, {"atoms": "4 Zr, bonded to 1 Cl of the added atoms", "rise_Å": -0.05, "Bader_charge_e": [2.66, 2.68], "change_of_Löwdin_charge_e": -0.03, "back_bonds_an_atom": {"before": 6.5, "kept": 6.0, "broken": 0.5}, "kept_back_bonds": {"to": "O", "length_Å": [2.14, 2.136], "ICOHP_eV": [-4.32, -4.16], "ICOBI": [0.572, 0.527]}}, {"atoms": "2 Zr, bonded to 2 Cl of the added atoms", "rise_Å": 0.12, "Bader_charge_e": [2.65, 2.64], "change_of_Löwdin_charge_e": -0.06, "back_bonds_an_atom": {"before": 6.0, "kept": 5.0, "broken": 1.0}, "kept_back_bonds": {"to": "O", "length_Å": [2.101, 2.141], "ICOHP_eV": [-4.72, -4.27], "ICOBI": [0.633, 0.565]}}], "broken_back_bonds_in_the_cell": 4, "held_by_hydrogen_bonds_alone": {"H₃O⁺": 2, "Cl⁻": 2}}, "levels_eV": {"about": "The edges are the highest filled and lowest empty levels on the mesh, from the vacuum over the top face. The whole slab's are often states of its untreated back, so the upper half's take only levels with a third or more of their weight above about the starting slab's middle, and can jump by 1 eV or more as a level crosses that share. They are a thin slab's, which may be surface states, and aren't the bulk's ionisation energy or electron affinity.", "edges": {"r²SCAN+rVV10": {"before": {"whole_slab": [-7.09, -2.69], "upper_half": [-7.09, -2.69]}, "after": {"whole_slab": [-7.53, -3.97], "upper_half": [-7.53, -3.97]}}, "HSE06": {"before": {"whole_slab": [-7.84, -2.32], "upper_half": [-7.84, -2.32]}, "after": {"whole_slab": [-8.12, -3.62], "upper_half": [-8.12, -3.62]}}}, "rise_of_the_vacuum_level_over_the_held_atoms'_potential": {"r²SCAN+rVV10": 1.25, "RPBE": 1.27, "rev-vdW-DF2": 1.16, "HSE06": 1.27}}, "other_structures": {"others_that_r²SCAN+rVV10_relaxed_to_within_0.01_to_0.2_eV_a_cell": 0, "some_with_other_sites_or_bonds (which needn't be the next lowest)": [{"r²SCAN+rVV10_energy_above_this_one_eV_a_cell": 0.77, "added_atoms": "4 Cl bonded to 1 H; 4 Cl bonded to 1 Zr; 4 H bonded to 1 Cl; 4 H bonded to 1 O. Broken bonds of the surface's own: 0."}]}, "structure": {"about": "Relaxed in r²SCAN+rVV10, in Cartesian Å, and without its 78 deepest atoms.", "cell": [[10.255, 0.0, 0.0], [0.0, 10.464, 0.0], [0.0, 0.0, 31.0]], "added": ["H 7.29 1.90 16.05", "H 7.29 7.14 16.05", "H 8.57 1.00 15.61", "H 8.57 6.23 15.61", "Cl 6.71 3.66 15.52", "Cl 6.71 8.89 15.52", "Cl 9.93 6.00 14.26", "Cl 9.93 0.76 14.26", "Cl 4.76 1.05 14.24", "Cl 4.76 6.28 14.24", "H 2.17 6.43 13.65", "H 2.17 1.20 13.65", "Cl 2.65 8.94 13.65", "Cl 2.65 3.71 13.65", "H 6.70 1.00 13.47", "H 6.70 6.23 13.47"], "others": ["O 7.80 1.04 16.26", "O 7.80 6.28 16.26", "H 7.25 0.20 16.09", "H 7.25 5.43 16.09", "H 7.96 8.93 13.82", "H 7.96 3.70 13.82", "H 5.60 9.21 13.46", "H 5.60 3.97 13.46", "O 8.16 8.99 12.86", "O 8.16 3.76 12.86", "O 7.34 1.20 12.75", "O 7.34 6.44 12.75", "O 2.24 6.35 12.69", "O 2.24 1.12 12.69", "O 5.48 9.24 12.49", "O 5.48 4.01 12.49", "H 1.17 10.40 12.30", "H 1.17 5.17 12.30", "Zr 4.00 5.43 11.98", "Zr 4.00 0.20 11.98", "Zr 8.97 5.45 11.90", "Zr 8.97 0.22 11.90", "O 0.61 4.57 11.74", "O 0.61 9.80 11.74", "Zr 6.87 2.81 11.47", "Zr 6.87 8.04 11.47", "Zr 1.65 8.00 11.47", "Zr 1.65 2.77 11.47", "O 10.12 7.11 11.25", "O 10.12 1.88 11.25", "O 5.17 1.56 11.12", "O 5.17 6.80 11.12", "O 3.25 3.96 10.61", "O 3.25 9.19 10.61", "O 8.38 9.24 10.43", "O 8.38 4.00 10.43", "O 2.78 1.27 10.28", "O 2.78 6.50 10.28", "O 7.90 6.53 10.24", "O 7.90 1.30 10.24", "O 5.95 3.65 9.74", "O 5.95 8.88 9.74"]}, "run_times": ["r²SCAN+rVV10 relaxation of the starting surface in our DFT code, with other functionals' single points (120 atoms): 1,897 s on 16 vCPUs (Intel Xeon).", "r²SCAN+rVV10 relaxations of a gas in our DFT code, with other functionals' single points, 3 runs (2 to 5 atoms): 182 to 800 s each on 8 vCPUs (AMD EPYC).", "relaxations with the treatment undone, on the learned potential PET-MAD-S (1.6): 62 s on 16 vCPUs (Intel Xeon).", "HSE06 single points in our DFT code, from r²SCAN+rVV10's states (120 atoms): 1,622 s on 32 vCPUs (AMD EPYC 9755).", "basin hopping on the learned potentials PET-MAD-XS and PET-MAD-S (1.6), 2 runs (136 atoms): 4,514 to 4,917 s each on 16 vCPUs (AMD EPYC).", "random changes to structures, with no calculation: 10 s on 4 vCPUs (AMD EPYC).", "relaxations with a learned potential, and not DFT, 5 runs (136 atoms): 1 to 54 s each on one shared H100.", "r²SCAN+rVV10 relaxations of a coverage's candidates in our DFT code, with other functionals' single points (136 atoms): 3,055 s on 16 vCPUs (AMD EPYC).", "r²SCAN+rVV10 relaxations of the surfaces that products leave behind, in our DFT code, with other functionals' single points (133 atoms): 2,146 s on 16 vCPUs (AMD EPYC).", "HSE06 single points in our DFT code, from r²SCAN+rVV10's states (136 atoms): 111 s on one H100."]}